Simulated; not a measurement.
{"material": "amorphous Ta₆₅Zr₂₇Si₈ oxide", "nominal_atomic_percent": {"O": 69.92, "Si": 2.41, "Ta": 19.55, "Zr": 8.12}, "how_its_cells_were_made": "The learned potential PET-MAD-S 1.6 cooled 6 melts of about 102 atoms (starting temperature 4100 to 4500 K) at 91 to 99 K/ps, with its pressure corrected to DFT's, to 45% of their starting temperature, and then to 300 K in a few ps. VASP, in r²SCAN+rVV10 without spin, then relaxed each glass's atoms and volume at 0 K. Springs kept the hot anions from pairing. So fast a quench leaves more disorder than a real glass has, and the composition may really crystallise or unmix.", "cell": "Number 1 of 6. One cell's values scatter about the glass's.", "atoms_in_the_cell": {"O": 70, "Si": 2, "Ta": 20, "Zr": 8}, "structure": {"method": "A learned potential's quench, last relaxed in r²SCAN+rVV10 by our DFT code.", "cubic_cell_side_angstrom": 10.996, "positions_angstrom": {"O": [[10.29, 2.01, 6.91], [2.51, 9.36, 10.82], [3.69, 3.27, 5.22], [4.81, 5.65, 10.11], [5.79, 2.11, 0.47], [1.35, 0.62, 9.01], [4.73, 7.2, 2.57], [6.87, 2.39, 4.35], [8.22, 3.54, 2.2], [6.63, 4.3, 6.67], [1.07, 0.49, 1.58], [5.74, 4.32, 3.35], [2.5, 4.03, 10.52], [10.22, 7.56, 4.72], [10.07, 0.53, 4.59], [1.46, 4.47, 5.85], [8.45, 9.99, 0.33], [1.81, 7.48, 5.62], [7.49, 8.16, 2.08], [9.27, 7.45, 7.29], [9.9, 9.69, 2.5], [4.8, 1.31, 2.6], [5.78, 3.51, 9.04], [6.99, 6.39, 0.41], [2.76, 6.73, 0.61], [3.03, 9.47, 8.23], [8.05, 8.97, 4.62], [9.46, 10.79, 8.36], [10.99, 10.02, 10.73], [7.12, 6.03, 8.74], [9.14, 1.22, 10.97], [3.44, 4.7, 7.93], [0.54, 6.11, 10.4], [6.98, 9.53, 9.32], [6.75, 6.91, 6.01], [5.66, 9.45, 7.1], [0.24, 2.63, 10.73], [5.31, 1.56, 6.7], [8.05, 6.21, 3.45], [1.1, 2.17, 4.19], [2.74, 2.85, 2.42], [3.29, 10.29, 2.32], [3.58, 2.3, 8.61], [5.63, 9.82, 1.43], [7.21, 0.92, 2.24], [9.21, 5.17, 5.68], [10.1, 1.76, 2.25], [8.31, 3.89, 10.5], [5.03, 8.27, 10.41], [5.9, 10.6, 4.15], [2.69, 6.94, 8.52], [3.85, 6.01, 5.65], [6.89, 1.24, 9.17], [0.04, 9.81, 6.41], [9.79, 3.14, 4.51], [3.23, 1.47, 10.99], [7.92, 0.32, 6.27], [0.59, 4.92, 3.48], [9.0, 7.49, 10.17], [0.96, 3.5, 8.26], [9.48, 5.03, 8.24], [10.45, 4.57, 1.4], [10.32, 6.98, 2.24], [2.9, 5.41, 3.24], [0.34, 8.35, 8.61], [4.77, 10.94, 9.61], [4.36, 8.51, 4.7], [2.06, 7.84, 2.76], [6.02, 4.35, 1.02], [0.46, 6.17, 7.31]], "Si": [[5.89, 0.03, 2.48], [10.55, 1.87, 3.85]], "Ta": [[1.76, 2.48, 9.52], [9.0, 8.15, 3.2], [2.84, 1.06, 1.76], [5.09, 1.82, 9.81], [9.6, 3.09, 0.64], [6.37, 2.85, 2.3], [10.89, 7.91, 6.37], [2.3, 3.74, 4.06], [7.83, 5.72, 6.95], [9.83, 0.31, 6.48], [4.82, 9.33, 8.81], [6.44, 1.0, 5.37], [10.22, 10.93, 1.14], [6.64, 4.87, 10.16], [8.17, 0.01, 9.66], [2.42, 5.93, 6.88], [1.44, 9.76, 9.37], [3.01, 5.76, 10.01], [3.2, 7.18, 4.12], [10.27, 6.7, 9.15]], "Zr": [[1.02, 6.11, 1.78], [10.64, 4.05, 6.74], [4.76, 3.52, 6.96], [7.21, 8.37, 0.05], [6.21, 8.68, 5.39], [6.31, 5.97, 2.34], [3.75, 8.66, 1.29], [9.53, 4.84, 3.43]]}}, "density": {"method": "The volume that VASP's r²SCAN+rVV10 gave after the learned potential's quench.", "known_error": "It was 4% from the measured density (root mean square) in 45 oxide glasses and dense films.", "g_per_cm3": 6.9}, "thermal_conductivity": {"method": "Calculated by the harmonic theory of Allen and Feldman, in r²SCAN+rVV10 without spin, by our plane-wave PAW DFT code. That relaxed the cell's atoms again at its volume, to 0.003 eV/Å, and found its force constants by perturbation theory, at 500 eV and Γ. They were interpolated to 4×4×4 wavevectors, with the long-ranged forces of the Born charges. A mode's diffusivity sums its couplings to the others by the heat flux, and we gave that sum's delta function a Gaussian's standard deviation of 1.1 meV, which is four spacings of the lower half of the modes. The modes have Bose–Einstein statistics, and the structure is frozen at every temperature. Anharmonicity, the long free paths of sound waves, any electrons' heat and a film's interfaces are left out.", "known_error": "It usually reads low, and it failed its check on films. For about 55 bulk oxide glasses at room temperature, it gave a median 0.8 of the measured value, and 0.65 to 1.1 for eight in ten. About a quarter of those were measured as diffusivities, which we multiplied by our own heat capacities. For 19 oxide and nitride films the median was 0.8 too, but that range was 0.5 to 1.6, and it predicted the changes between one laboratory's films no better than assuming none. In–Zn and In–Ga–Zn oxides read 0.45 to 0.75, and no oxide of Hf or Zr could be checked. Other temperatures are nearly unchecked, and the cold values can be much lower still, as Si₃N₄'s was at 100 K.", "cautions": ["Some of these results are doubtful; see the notes after them."], "at_300_k_w_per_m_k": 0.783, "along_x_y_and_z_at_300_k_w_per_m_k": [0.825, 0.805, 0.718], "by_temperature_w_per_m_k": {"100 K": 0.407, "150 K": 0.551, "200 K": 0.653, "250 K": 0.727, "300 K": 0.783, "400 K": 0.856, "500 K": 0.899, "600 K": 0.925}, "notes_on_the_results": {"cautions": ["In this cell, some interpolated modes away from Γ are imaginary, and are left out."]}}, "dielectric_response": {"method": "Perturbation theory in r²SCAN+rVV10 by our DFT code, on a shifted 2×2×2 mesh, with the ions' part from the harmonic modes at Γ. One soft mode can dominate that part in a cell.", "known_error": "These weren't themselves checked against measurements. In 356 oxide cells both constants were a median 2% above those of a method in VASP, whose static constant erred by about 25% against measured oxides. That one was 1.6 to 1.8 times too high for five of nine films with much La or Zr, and only 0.4 to 0.6 of the four highest measured constants, those of Nb₂O₅, SrTa₂O₆, LaLuO₃ and a bismuth borate.", "electronic_dielectric_constant": 4.36, "static_dielectric_constant": 22.1, "mean_born_charges_e": {"O": -2.48, "Si": 3.57, "Ta": 6.14, "Zr": 5.46}}, "run_times": ["r²SCAN+rVV10 relaxation, perturbation theory with a field and Allen–Feldman sums in our DFT code (100 atoms): 610 s on 16 vCPUs (AMD EPYC)."]}